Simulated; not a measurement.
{"formula": "AgPbAsO4", "space_group": "P-1", "property": "band gap", "method": {"name": "HSE06, without phonons or spin–orbit coupling, but for the values that name the coupling", "program": "dft", "known_error": "In our tests on 80 compounds of Cu or Ag, HSE06 missed the measured gap by 0.35 eV on average, and was usually too narrow."}, "notes": ["HSE06's band edges were sought on its k-mesh, at points where the ground state's bands lie at or near their edges, and where its own levels pointed to a narrower gap. So a place that symmetry doesn't fix is usually taken from those bands, and is only rough.", "The change that spin–orbit coupling makes to the gap is from HSE06 made self-consistent with it.", "Coordinates of k are in the reciprocal axes of the conventional cell."], "structure": {"cell": {"a": 4.852, "b": 5.839, "c": 7.992, "alpha": 92.18, "beta": 106.69, "gamma": 95.38}, "sites": [["Ag", "2i", 0.1699, 0.3021, 0.4948], ["Pb", "2i", 0.0922, 0.7646, 0.1734], ["As", "2i", 0.4123, 0.7304, 0.8113], ["O", "2i", 0.2165, 0.602, 0.9341], ["O", "2i", 0.211, 0.9082, 0.6746], ["O", "2i", 0.2822, 0.1145, 0.062], ["O", "2i", 0.4937, 0.4797, 0.309]], "relaxed_in": "r²SCAN", "starting_structure": "a calculated one from the Open Quantum Materials Database"}, "values": {"band_gap_eV": 3.42, "gap_type": "indirect", "valence_top_at": "near k = (0.43, −0.52, 0.29)", "conduction_bottom_at": "zone-boundary point k = (0, 0.5, −0.5)", "least_direct_gap_eV": 3.71, "least_direct_gap_at": "zone-boundary point k = (0.5, 0, −0.5)", "band_gap_with_spin_orbit_eV": 3.29, "least_direct_gap_with_spin_orbit_eV": 3.56}, "ground_state": {"method": "r²SCAN", "program": "dft", "energy_above_hull_meV_per_atom": 0, "band_gap_eV": 2.42, "band_gap_with_spin_orbit_eV": 2.32, "magnetic_order": "none"}, "run_times": {"this_property": ["HSE06 single point with band energies, 2 runs (14 atoms): 21 s (18 k-points, bands at 3 k-points) and 37 s (60 k-points, bands at 9 k-points) on 16 vCPUs (Intel Xeon).", "HSE06+SOC single point with band energies (14 atoms, 18 k-points, bands at 3 k-points): 4.0 min on 16 vCPUs (Intel Xeon).", "Together these used 79 vCPU-minutes."]}}